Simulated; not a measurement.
{"material": "amorphous Co₈₉Hf₁₁", "nominal_atomic_percent": {"Co": 89.0, "Hf": 11.0}, "how_its_cells_were_made": "The learned potential PET-OMat-S 1.0 cooled 4 melts of about 100 atoms (starting temperature 1900 to 2100 K) at 15 to 44 K/ps, with its pressure corrected to DFT's, to 45% of their starting temperature, and then to 300 K in a few ps. VASP, in r²SCAN at one k-point, with collinear spin from a ferromagnetic start, then relaxed each glass's atoms and volume at 0 K. So fast a quench leaves more disorder than a real glass has, and the composition may really crystallise or unmix.", "cell": "Number 2 of 4. One cell's values scatter about the glass's.", "atoms_in_the_cell": {"Co": 90, "Hf": 11}, "structure": {"method": "A learned potential's quench, relaxed in r²SCAN by VASP.", "cubic_cell_side_angstrom": 10.645, "positions_angstrom": {"Co": [[1.8, 6.34, 6.4], [1.12, 4.09, 10.15], [2.8, 8.47, 6.54], [8.36, 5.67, 9.51], [9.47, 0.31, 2.77], [4.44, 0.61, 9.06], [0.22, 7.26, 1.55], [1.03, 0.29, 0.97], [8.83, 2.01, 4.57], [5.26, 0.46, 1.55], [4.95, 3.79, 5.07], [0.33, 8.34, 7.75], [6.92, 7.62, 9.49], [5.12, 5.19, 2.79], [5.66, 6.83, 0.94], [5.42, 10.18, 3.84], [0.84, 1.43, 3.32], [7.75, 10.46, 4.4], [2.66, 4.66, 8.42], [6.25, 4.83, 9.97], [9.51, 4.2, 5.04], [4.36, 8.91, 1.83], [9.24, 2.55, 6.91], [8.93, 4.93, 7.2], [1.72, 2.61, 1.29], [3.18, 10.35, 0.13], [7.31, 1.41, 2.49], [0.68, 2.13, 8.24], [7.18, 3.73, 6.15], [3.17, 6.63, 2.19], [8.71, 9.43, 8.14], [8.89, 0.88, 0.72], [0.55, 4.36, 6.98], [9.76, 7.79, 9.84], [8.97, 8.85, 6.01], [4.11, 6.24, 6.93], [3.03, 8.61, 4.02], [3.61, 7.81, 10.55], [7.61, 5.13, 1.29], [4.79, 8.03, 5.6], [5.83, 3.44, 1.22], [6.91, 8.38, 4.7], [8.76, 1.33, 8.85], [9.58, 5.68, 3.07], [6.54, 10.14, 8.39], [10.27, 6.55, 5.76], [2.07, 8.66, 1.63], [3.92, 2.07, 0.79], [6.08, 1.83, 7.49], [8.05, 6.31, 5.38], [10.59, 2.05, 10.46], [10.14, 0.04, 4.95], [10.41, 0.12, 7.17], [7.95, 0.55, 6.6], [8.81, 7.15, 7.69], [3.42, 6.09, 4.55], [1.22, 7.06, 3.7], [5.84, 5.92, 5.2], [3.34, 2.21, 7.41], [8.33, 3.26, 0.15], [8.08, 9.59, 10.27], [2.87, 4.21, 6.06], [9.77, 3.74, 9.0], [5.11, 7.51, 3.38], [3.72, 1.79, 5.13], [5.48, 9.36, 10.42], [2.18, 10.59, 5.34], [0.24, 6.0, 8.61], [0.78, 8.7, 5.47], [1.22, 5.08, 1.96], [6.36, 1.69, 4.97], [9.92, 9.33, 1.12], [8.46, 7.24, 1.03], [5.07, 4.15, 7.39], [1.6, 6.39, 10.53], [6.7, 5.81, 7.6], [7.4, 3.47, 8.49], [6.68, 8.1, 7.04], [4.59, 8.59, 8.26], [1.33, 8.75, 10.1], [0.97, 4.91, 4.49], [9.98, 5.32, 0.46], [5.11, 2.28, 3.11], [7.22, 6.64, 3.06], [4.72, 3.05, 9.33], [2.48, 2.15, 9.66], [10.39, 10.38, 9.57], [0.84, 9.66, 3.25], [2.46, 7.28, 8.53], [4.75, 6.32, 9.14]], "Hf": [[1.01, 2.24, 5.66], [2.18, 10.39, 8.15], [6.57, 1.38, 10.27], [3.05, 0.46, 2.85], [9.99, 3.17, 2.3], [2.89, 3.67, 3.33], [7.25, 3.97, 3.59], [9.39, 8.21, 3.6], [4.88, 10.46, 6.35], [7.05, 9.25, 1.94], [3.63, 4.79, 0.39]]}}, "density": {"method": "The volume that VASP's r²SCAN gave after the learned potential's quench.", "known_error": "Against 31 measured amorphous metals it was 3% high on average, and its root-mean-square error in a change was 9%.", "g_per_cm3": 10.0}}